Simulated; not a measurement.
{"formula": "PtTe2", "space_group": "R-3m", "property": "Bader charges", "method": {"name": "r²SCAN+rVV10, with Bader's analysis of the density", "program": "our DFT code", "known_error": "In our tests on over 100 crystals, our DFT code's and VASP's mean charges of an element differed by 0.01 e in the median, and by about 0.3 e at most, in perchlorates, where our DFT code's match a calculation with all the electrons."}, "notes": ["A Bader charge is not an oxidation state: in a salt it's usually smaller, and in an alloy it also counts how the atoms share the space.", "Our own script averages the atoms' charges, and gives any maximum of the density on a bond between two like atoms of a non-metal or metalloid to those atoms.", "Electrons between the atoms, as in an electride, count as an atom's unless the density has a maximum there.", "The values leave out spin–orbit coupling."], "structure": {"cell": {"a": 3.968, "c": 17.907}, "sites": [["Pt", "3a", 0, 0, 0], ["Te", "6c", 0, 0, 0.2549]], "relaxed_in": "r²SCAN+rVV10", "starting_structure": "a calculated one from the Alexandria database"}, "values": {"mean_charges_e": {"Pt": -0.43, "Te": 0.21}, "mean_basin_volumes_Å3": {"Pt": 20.5, "Te": 30.4}}, "ground_state": {"method": "r²SCAN+rVV10", "program": "our DFT code", "energy_above_hull_meV_per_atom": 26, "magnetic_order": "none"}, "notes_on_the_results": {"notes": ["The remaining notes are on the crystal's structure and ground state.", "The crystal's relaxation began in space group C2/m with 3 atoms in the primitive cell, and ended within 0.03 Å of the higher symmetry of space group R-3m.", "The crystal lies 26 meV per atom above another structure of this formula, a measured one (COD 1537197) in space group P-3m1."]}, "run_times": {"this_property": ["Our DFT code, r²SCAN+rVV10 single point with Bader charges (3 atoms, 2,601 k-points): 12 s on 16 vCPUs (AMD EPYC)."]}}